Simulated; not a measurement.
{"formula": "Fr2NaSbBr6", "space_group": "Fm-3m", "property": "Mössbauer parameters", "of": {"nucleus": "121Sb"}, "method": {"name": "r²SCAN+rVV10", "program": "dft", "known_error": "In our tests its isomer shifts missed 16 measured ones by 0.5 mm/s on average, and its quadrupole couplings missed 83 measured ones of various elements, three of them Sb's, by 10% in the median."}, "notes": ["The parameters are for atoms at rest. Velocities are for the γ ray of 37.13 keV.", "The isomer shift is against InSb, from the density at the nucleus by a straight line that is fitted to the measured shifts of 16 sites. In our tests that line put InSb itself at +0.47 mm/s, and not at zero. How well it ranks similar crystals hasn't been tested.", "The values leave out spin–orbit coupling.", "The remaining notes are on the crystal's structure and ground state.", "Nearly all the compounds of Fr from which the hull is built are copies of like elements' compounds, so a missing competing phase is likelier than usual.", "The gap of a halide in r²SCAN+rVV10 is typically 25 to 35% too narrow, by our tests."], "values": {"sites": {"Sb": {"isomer_shift_mm_per_s": -9.94, "quadrupole_coupling_mm_per_s": 0}}}, "structure": {"cell": {"a": 11.287}, "sites": [["Fr", "8c", 0.25, 0.25, 0.25], ["Na", "4a", 0, 0, 0], ["Sb", "4b", 0.5, 0.5, 0.5], ["Br", "24e", 0.2531, 0, 0]], "relaxed_in": "r²SCAN+rVV10", "starting_structure": "a guess, made by putting other elements into another crystal's structure, with its cell estimated from like compounds, by learned potentials and a fit to DFT's volumes"}, "ground_state": {"method": "r²SCAN+rVV10", "program": "dft", "energy_above_hull_meV_per_atom": 10, "magnetic_order": "none"}, "notes_on_the_results": {"notes": ["By Löwdin's projections, Sb's valence shell holds 1.97 s and 2.09 p electrons. These counts move charge from anions to cations, so they compare only between sites with like neighbours, and to about 0.03 electron. In a few test crystals an s electron was worth about −19 mm/s of shift, and a p electron +1."]}, "run_times": {"this_property": ["r²SCAN+rVV10 single point with electric field gradients (10 atoms, 5×5×5 k-mesh): 32 s on 4 vCPUs (Intel Xeon).", "r²SCAN+rVV10 single point (10 atoms, 5×5×5 k-mesh): 12 s on 4 vCPUs (AMD EPYC).", "Together these used 2.9 vCPU-minutes."]}}